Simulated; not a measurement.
{"material": "amorphous Fe₅₁B₃₂Co₁₇", "nominal_atomic_percent": {"B": 32.0, "Co": 17.0, "Fe": 51.0}, "how_its_cells_were_made": "The learned potential PET-OMat-S 1.0 cooled 4 melts of about 100 atoms (starting temperature 2500 to 2700 K) at 70 to 74 K/ps, with its pressure corrected to DFT's, to 45% of their starting temperature, and then to 300 K in a few ps. VASP, in r²SCAN at one k-point, with collinear spin from a ferromagnetic start, then relaxed each glass's atoms and volume at 0 K. So fast a quench leaves more disorder than a real glass has, and the composition may really crystallise or unmix.", "cell": "Number 1 of 4. One cell's values scatter about the glass's.", "atoms_in_the_cell": {"B": 31, "Co": 17, "Fe": 50}, "structure": {"method": "A learned potential's quench, relaxed in r²SCAN by VASP.", "cubic_cell_side_angstrom": 9.754, "positions_angstrom": {"B": [[2.25, 2.07, 4.21], [8.68, 4.94, 7.94], [6.42, 1.02, 2.88], [5.3, 6.44, 6.19], [0.04, 9.06, 3.51], [4.84, 1.64, 5.57], [2.53, 3.69, 6.4], [5.18, 6.78, 2.6], [7.19, 0.36, 6.71], [3.42, 3.14, 9.14], [1.46, 8.34, 2.57], [7.83, 2.75, 0.18], [0.35, 8.04, 8.6], [3.38, 6.62, 9.44], [1.5, 6.72, 6.22], [9.44, 2.13, 1.08], [0.49, 1.28, 6.93], [6.85, 6.04, 5.53], [5.99, 6.29, 9.6], [1.63, 6.41, 2.78], [2.4, 1.69, 2.46], [0.27, 5.77, 5.43], [4.81, 3.76, 3.12], [6.61, 9.01, 0.77], [5.21, 9.17, 9.14], [3.34, 8.54, 9.25], [3.19, 9.07, 7.47], [9.42, 3.21, 7.32], [8.61, 3.3, 4.14], [6.31, 1.9, 6.55], [8.58, 5.55, 1.74]], "Co": [[8.37, 1.91, 6.06], [5.32, 8.98, 2.68], [0.88, 5.0, 1.47], [3.81, 3.3, 4.97], [3.87, 2.9, 1.34], [0.57, 0.96, 4.91], [4.2, 9.41, 4.88], [1.0, 7.47, 4.43], [5.04, 0.18, 7.07], [5.49, 5.07, 1.6], [9.26, 1.6, 8.81], [9.52, 7.28, 2.21], [6.79, 0.76, 8.7], [8.5, 3.6, 1.98], [0.5, 0.32, 1.75], [4.77, 7.63, 0.76], [0.64, 2.62, 2.94]], "Fe": [[7.76, 8.94, 2.81], [6.46, 2.76, 4.4], [5.22, 0.78, 1.06], [0.78, 3.26, 5.39], [7.09, 7.03, 1.58], [5.97, 7.56, 4.35], [3.37, 7.6, 3.22], [3.49, 7.52, 5.81], [0.95, 4.96, 7.25], [9.31, 6.32, 9.48], [5.85, 4.26, 6.15], [1.67, 7.59, 0.65], [6.67, 8.09, 6.54], [6.32, 2.89, 2.02], [6.41, 0.38, 4.82], [4.67, 5.5, 4.29], [2.1, 7.25, 8.02], [7.35, 3.25, 7.9], [2.21, 4.89, 9.31], [9.08, 6.94, 6.99], [8.59, 9.14, 5.3], [1.72, 2.7, 7.97], [8.84, 8.83, 0.32], [8.85, 9.38, 7.65], [2.56, 3.91, 3.02], [2.71, 1.22, 6.26], [7.03, 7.84, 8.91], [0.01, 5.02, 3.59], [8.35, 6.93, 4.37], [4.62, 4.89, 9.1], [6.8, 5.82, 7.69], [4.43, 2.75, 7.36], [1.24, 8.89, 6.42], [2.29, 5.38, 4.83], [7.4, 4.83, 0.09], [3.68, 1.05, 8.94], [7.7, 1.05, 1.19], [2.97, 9.67, 1.4], [8.36, 4.59, 5.82], [1.48, 0.05, 8.74], [4.74, 7.39, 8.01], [2.23, 9.74, 3.82], [5.63, 2.79, 9.49], [4.36, 1.57, 3.37], [3.29, 5.72, 1.66], [9.64, 3.84, 9.41], [1.72, 2.27, 0.59], [3.62, 5.3, 6.96], [8.45, 1.35, 3.47], [7.04, 5.01, 3.52]]}}, "density": {"method": "The volume that VASP's r²SCAN gave after the learned potential's quench.", "known_error": "Against 31 measured amorphous metals it was 3% high on average, and its root-mean-square error in a change was 9%.", "g_per_cm3": 7.39}}